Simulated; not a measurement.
{"material": "amorphous SnO₂ on monolayer WS₂", "family": "amorphous insulators on monolayer channels", "design": {"channel": "WS2", "host": "Sn", "guest": null, "share": 0.3, "nitrogen": 0}, "what": "one periodic stack of amorphous SnO₂ and monolayer WS₂, with two interfaces", "formula": "Sn40W12H8O84S24", "method": "A stack is periodic, with one perfect trigonal prismatic sheet of 12 formula units between the two faces of a film of the insulator. The film was melted and quenched alone by the learned potential PET-MAD, with every mass set to 25 u, and four hydrogens on each face, which extra anions balance (two H₂O in an oxide). Restraints kept it within 21 Å, the anions apart, and each hydrogen on an anion near its face. That potential, with D3's dispersion, laid the sheet on the film and set the stack's height. Then r²SCAN+rVV10 relaxed its atoms for up to about eight steps at Γ, and r²SCAN at one other k-point lined up the sheet and the film's middle by the potentials at their atoms. The insulator's edges are medians over 6 cells of the glass alone, which PET-MAD quenched and r²SCAN relaxed. They are from PBE0 with 1/ε∞ of exact exchange, in one snapshot of PET-MAD's zero-point and 300 K vibrations. The sheet is cut from the 2H crystal, as r²SCAN+rVV10 relaxes that. Its edges are the free sheet's in HSE06, each moved as spin–orbit coupling moves r²SCAN's. The code is our DFT code, but for the crystal, the spin–orbit shifts and the glass's ε∞, which are VASP's.", "check_against_measurements": {"summary": "This method failed its check, against 20 barriers for holes by photoemission on MoS₂ and WS₂ of one or more layers. A change of insulator was 1.31 eV off (root mean square), where 0.5 was allowed and predicting no change gives 1.28. The values were 1.0 eV off, and the worst, one each of TiO₂ and ZnO, 2.5 eV. Three changes of channel on silica were 0.95 eV off, against 0.57. Six conduction edges by internal photoemission were from 0.4 eV too low to 1.4 eV too high. These figures are from before hydrogen was tethered to the anions in the melt. The channel's gap, which the barrier for electrons subtracts, is unchecked, as are the density, the permittivity and the bonds.", "properties": {}}, "caveats": ["The barriers rest on the dipoles of the film's faces, which the potential and the assumed amount of hydrogen set, and the standard errors leave that out. The potential feels no long-range field, and nothing keeps a film unpolarised. So a stack's barriers are for the film's middle, between faces whose own can differ by 2 eV. An insulator that is grown on a sheet may meet it quite differently, and its screening of the sheet's gap isn't included.", "A stack has a gap if r²SCAN gives it over 0.3 eV at its one k-point. The others are averaged in, and the mean is unsound if they are the majority.", "By our own rule, a cell is partly crystallised if its cations' strongest Bragg peak is over half a perfect crystal's. Glassy ones have 0.15 to 0.4 of it, and some lie between.", "The hybrid's gaps of these glasses can miss those of real films by about 2 eV either way. Silica's is 9.9 eV against a measured 8.9 (Afanas'ev and Stesmans, 2000).", "The quick quench leaves defects in some films, such as molecules of water, or silicon with under four anions."], "this_stack": {"electron_barrier_ev": -2.152, "hole_barrier_ev": 2.95, "r2scan_gap_at_one_k_point_ev": 0.28}, "mean_of_all_stacks": {"electron_barrier_ev": -2.174, "hole_barrier_ev": 2.972, "percent_with_a_gap": 56.25}, "partly_crystallised": false, "strongest_bragg_peak_of_the_cations": 0.275, "closest_pair_across_without_hydrogen": {"atoms": "S–O", "angstrom": 2.73}, "hydrogens_on_no_anion": 0, "oxygens_with_two_or_more_hydrogens": 1, "quench_ps": 15.0, "structure_from_learned_potential": {"lattice_angstrom": [[10.97, 0.0, 0.0], [-5.485, 9.5, 0.0], [0.0, 0.0, 25.989]], "sites_fractional": [["W", 0.1713, 0.6714, 0.0473], ["S", 0.8388, 0.3389, 0.9886], ["S", 0.8381, 0.3378, 0.1082], ["W", 0.3384, 0.004, 0.0468], ["S", 0.0044, 0.671, 0.9876], ["S", 0.0062, 0.6723, 0.1082], ["W", 0.1718, 0.1711, 0.0478], ["S", 0.8391, 0.838, 0.9879], ["S", 0.839, 0.8383, 0.1079], ["W", 0.3389, 0.5042, 0.0481], ["S", 0.005, 0.1715, 0.988], ["S", 0.0048, 0.1708, 0.1082], ["W", 0.5044, 0.8375, 0.0468], ["S", 0.1732, 0.5051, 0.9886], ["S", 0.1721, 0.5055, 0.1082], ["W", 0.5056, 0.3389, 0.0474], ["S", 0.1712, 0.0044, 0.9873], ["S", 0.1741, 0.0049, 0.1074], ["W", 0.6722, 0.6711, 0.0479], ["S", 0.3381, 0.3378, 0.9875], ["S", 0.339, 0.3375, 0.1079], ["W", 0.8387, 0.0047, 0.0478], ["S", 0.5056, 0.6704, 0.9876], ["S", 0.5055, 0.6727, 0.1076], ["W", 0.6722, 0.1713, 0.0475], ["S", 0.3376, 0.8374, 0.9864], ["S", 0.3383, 0.8372, 0.1064], ["W", 0.8391, 0.5053, 0.0483], ["S", 0.5062, 0.1722, 0.9873], ["S", 0.5052, 0.1715, 0.1066], ["W", 0.006, 0.838, 0.0479], ["S", 0.6734, 0.5054, 0.9881], ["S", 0.6716, 0.5046, 0.1082], ["W", 0.0053, 0.3377, 0.0484], ["S", 0.6729, 0.0054, 0.9873], ["S", 0.6702, 0.0034, 0.1071], ["O", 0.6141, 0.2811, 0.5957], ["Sn", 0.4201, 0.5179, 0.3289], ["Sn", 0.2814, 0.7468, 0.3539], ["O", 0.7674, 0.8199, 0.5643], ["O", 0.2627, 0.5669, 0.3259], ["Sn", 0.2237, 0.5578, 0.4773], ["O", 0.0997, 0.598, 0.7639], ["O", 0.937, 0.9442, 0.6496], ["O", 0.1625, 0.7157, 0.2465], ["O", 0.5869, 0.4719, 0.5422], ["Sn", 0.8645, 0.0286, 0.362], ["O", 0.8225, 0.3898, 0.8107], ["O", 0.7409, 0.9914, 0.4294], ["O", 0.7456, 0.0327, 0.6228], ["O", 0.3632, 0.7899, 0.7926], ["O", 0.5667, 0.6636, 0.2857], ["O", 0.439, 0.7695, 0.5776], ["O", 0.6093, 0.2311, 0.7538], ["Sn", 0.8029, 0.2533, 0.7492], ["O", 0.1725, 0.657, 0.4198], ["O", 0.9185, 0.1936, 0.6981], ["O", 0.3577, 0.4992, 0.513], ["Sn", 0.2564, 0.9227, 0.2499], ["O", 0.9012, 0.4218, 0.2407], ["Sn", 0.7271, 0.6561, 0.3207], ["O", 0.8022, 0.5617, 0.3725], ["Sn", 0.3758, 0.8707, 0.5247], ["O", 0.8691, 0.6135, 0.5702], ["O", 0.4794, 0.8544, 0.3829], ["Sn", 0.5522, 0.0547, 0.3527], ["O", 0.4286, 0.1498, 0.3697], ["Sn", 0.0349, 0.3582, 0.6475], ["Sn", 0.9879, 0.5888, 0.2846], ["O", 0.73, 0.5514, 0.7613], ["O", 0.367, 0.7604, 0.6943], ["O", 0.8905, 0.4148, 0.6972], ["Sn", 0.3007, 0.1257, 0.8244], ["O", 0.0246, 0.9653, 0.5327], ["O", 0.9677, 0.2748, 0.792], ["O", 0.2204, 0.1379, 0.7062], ["O", 0.2547, 0.3236, 0.3341], ["Sn", 0.2949, 0.5965, 0.7498], ["O", 0.7467, 0.8083, 0.3697], ["O", 0.2312, 0.4966, 0.8218], ["O", 0.0028, 0.8449, 0.4472], ["O", 0.4274, 0.7508, 0.4766], ["Sn", 0.5421, 0.6652, 0.5543], ["O", 0.8703, 0.6799, 0.2703], ["O", 0.0617, 0.2238, 0.603], ["Sn", 0.676, 0.4916, 0.612], ["O", 0.7057, 0.13, 0.2141], ["O", 0.1787, 0.2108, 0.8206], ["Sn", 0.7138, 0.1674, 0.5784], ["O", 0.7155, 0.0429, 0.3194], ["Sn", 0.1749, 0.7939, 0.8128], ["O", 0.3148, 0.9955, 0.7685], ["O", 0.8926, 0.3548, 0.5944], ["Sn", 0.0961, 0.2195, 0.7533], ["O", 0.4436, 0.0458, 0.6769], ["O", 0.1744, 0.4008, 0.7105], ["O", 0.6758, 0.0346, 0.7418], ["O", 0.1002, 0.7581, 0.3432], ["O", 0.3982, 0.9991, 0.1955], ["Sn", 0.2534, 0.7558, 0.6329], ["O", 0.2197, 0.1693, 0.4246], ["Sn", 0.1814, 0.0228, 0.4809], ["O", 0.9797, 0.2271, 0.3027], ["O", 0.2746, 0.897, 0.5835], ["Sn", 0.8128, 0.2361, 0.2759], ["Sn", 0.993, 0.6721, 0.4104], ["O", 0.0837, 0.6438, 0.8651], ["O", 0.1477, 0.5542, 0.6263], ["O", 0.4428, 0.5468, 0.7501], ["Sn", 0.5919, 0.7817, 0.4264], ["Sn", 0.4355, 0.2074, 0.7086], ["Sn", 0.2358, 0.1305, 0.3474], ["O", 0.962, 0.0094, 0.7464], ["O", 0.5678, 0.6014, 0.6241], ["O", 0.3828, 0.9172, 0.3073], ["Sn", 0.095, 0.3731, 0.357], ["O", 0.6604, 0.7022, 0.4828], ["Sn", 0.8258, 0.2038, 0.4604], ["Sn", 0.0692, 0.9321, 0.7024], ["O", 0.1584, 0.6492, 0.5275], ["Sn", 0.9158, 0.0309, 0.5806], ["O", 0.0164, 0.7908, 0.7642], ["Sn", 0.3626, 0.3724, 0.4564], ["O", 0.0266, 0.0052, 0.3448], ["O", 0.2005, 0.9468, 0.8622], ["O", 0.7964, 0.6233, 0.6697], ["O", 0.9829, 0.3386, 0.8979], ["O", 0.4814, 0.5745, 0.4025], ["O", 0.9566, 0.2136, 0.4032], ["O", 0.0539, 0.899, 0.2203], ["O", 0.6588, 0.2499, 0.3143], ["Sn", 0.8597, 0.7494, 0.5119], ["O", 0.5624, 0.4463, 0.3282], ["O", 0.823, 0.1098, 0.5278], ["Sn", 0.7976, 0.9771, 0.6949], ["O", 0.43, 0.2939, 0.778], ["Sn", 0.4629, 0.9442, 0.7381], ["O", 0.2199, 0.4229, 0.4238], ["O", 0.9826, 0.4726, 0.348], ["O", 0.539, 0.3935, 0.6755], ["Sn", 0.9442, 0.4982, 0.5345], ["O", 0.6616, 0.7925, 0.717], ["O", 0.8861, 0.5885, 0.475], ["Sn", 0.0247, 0.4557, 0.8355], ["Sn", 0.6099, 0.5965, 0.7078], ["Sn", 0.9274, 0.6045, 0.7221], ["O", 0.6324, 0.4896, 0.8714], ["O", 0.5406, 0.0742, 0.5298], ["O", 0.6743, 0.2024, 0.4116], ["O", 0.259, 0.0919, 0.2757], ["O", 0.5423, 0.3634, 0.4457], ["O", 0.4977, 0.2049, 0.8587], ["O", 0.2962, 0.9361, 0.4686], ["Sn", 0.6261, 0.3475, 0.3776], ["Sn", 0.6319, 0.384, 0.8095], ["O", 0.7505, 0.3122, 0.5081], ["O", 0.0064, 0.3994, 0.4831], ["Sn", 0.5471, 0.2755, 0.5188], ["O", 0.0965, 0.7725, 0.6738], ["O", 0.3379, 0.2132, 0.5129], ["H", 0.4936, 0.0387, 0.2089], ["H", 0.7323, 0.2006, 0.1875], ["H", 0.0653, 0.9824, 0.238], ["H", 0.9737, 0.8153, 0.2384], ["H", 0.6914, 0.5886, 0.8646], ["H", 0.5091, 0.2105, 0.8957], ["H", 0.2493, 0.4193, 0.8282], ["H", 0.0605, 0.3864, 0.9214]]}, "structure_after_r2scan": {"lattice_angstrom": [[10.97, 0.0, 0.0], [-5.485, 9.5, 0.0], [0.0, 0.0, 25.989]], "sites_fractional": [["W", 0.1924, 0.6568, 0.0469], ["S", 0.8582, 0.3239, 0.9883], ["S", 0.8589, 0.3226, 0.1083], ["W", 0.3595, 0.9897, 0.0464], ["S", 0.0248, 0.6556, 0.987], ["S", 0.0274, 0.6582, 0.108], ["W", 0.1927, 0.1564, 0.047], ["S", 0.8596, 0.823, 0.9866], ["S", 0.8596, 0.8236, 0.1072], ["W", 0.3602, 0.49, 0.0472], ["S", 0.0262, 0.1574, 0.9868], ["S", 0.0257, 0.1556, 0.1076], ["W", 0.5256, 0.8227, 0.0463], ["S", 0.1932, 0.4898, 0.9877], ["S", 0.1933, 0.4907, 0.1076], ["W", 0.5266, 0.3243, 0.047], ["S", 0.1923, 0.9901, 0.9864], ["S", 0.1942, 0.9903, 0.1068], ["W", 0.6928, 0.6565, 0.0471], ["S", 0.3596, 0.3233, 0.9866], ["S", 0.3596, 0.3231, 0.1074], ["W", 0.8595, 0.9898, 0.0468], ["S", 0.5264, 0.6557, 0.9864], ["S", 0.5263, 0.6573, 0.1073], ["W", 0.6927, 0.1564, 0.0473], ["S", 0.3585, 0.8225, 0.9858], ["S", 0.3596, 0.8229, 0.1063], ["W", 0.8595, 0.4905, 0.0483], ["S", 0.5269, 0.1576, 0.9865], ["S", 0.5256, 0.1566, 0.1065], ["W", 0.0264, 0.8236, 0.047], ["S", 0.6945, 0.4905, 0.9873], ["S", 0.6919, 0.4903, 0.1081], ["W", 0.0254, 0.3231, 0.0477], ["S", 0.6931, 0.9904, 0.9863], ["S", 0.6919, 0.9881, 0.1068], ["O", 0.6063, 0.2843, 0.5971], ["Sn", 0.4145, 0.5172, 0.3299], ["Sn", 0.2702, 0.7458, 0.3499], ["O", 0.7586, 0.8284, 0.5639], ["O", 0.2578, 0.5645, 0.3276], ["Sn", 0.2166, 0.5612, 0.4777], ["O", 0.0951, 0.6074, 0.7621], ["O", 0.9301, 0.9511, 0.6494], ["O", 0.167, 0.713, 0.2617], ["O", 0.582, 0.4728, 0.5412], ["Sn", 0.8567, 0.0288, 0.3647], ["O", 0.8162, 0.3939, 0.8116], ["O", 0.7325, 0.9922, 0.4315], ["O", 0.7368, 0.0376, 0.6234], ["O", 0.3583, 0.8008, 0.7918], ["O", 0.5612, 0.6659, 0.2877], ["O", 0.4288, 0.7784, 0.5793], ["O", 0.6078, 0.2432, 0.7515], ["Sn", 0.7993, 0.2623, 0.749], ["O", 0.1724, 0.6633, 0.4199], ["O", 0.9114, 0.2022, 0.6972], ["O", 0.3505, 0.5039, 0.5145], ["Sn", 0.2522, 0.9216, 0.251], ["O", 0.8911, 0.4231, 0.245], ["Sn", 0.7214, 0.6582, 0.3223], ["O", 0.8008, 0.5625, 0.3718], ["Sn", 0.3666, 0.876, 0.5242], ["O", 0.8622, 0.6204, 0.5706], ["O", 0.4676, 0.8507, 0.3835], ["Sn", 0.5454, 0.0542, 0.3554], ["O", 0.4218, 0.1507, 0.3706], ["Sn", 0.0299, 0.3672, 0.6472], ["Sn", 0.9743, 0.5865, 0.2904], ["O", 0.7265, 0.5601, 0.7603], ["O", 0.3601, 0.7686, 0.6934], ["O", 0.886, 0.4239, 0.697], ["Sn", 0.2999, 0.1356, 0.8233], ["O", 0.0176, 0.9726, 0.5339], ["O", 0.9647, 0.2842, 0.7909], ["O", 0.2156, 0.1465, 0.7038], ["O", 0.2494, 0.3225, 0.3354], ["Sn", 0.289, 0.606, 0.7488], ["O", 0.7386, 0.8083, 0.3716], ["O", 0.2281, 0.5089, 0.8205], ["O", 0.9952, 0.8477, 0.45], ["O", 0.4249, 0.7554, 0.4794], ["Sn", 0.5331, 0.6763, 0.5542], ["O", 0.865, 0.6827, 0.2718], ["O", 0.0547, 0.2316, 0.6028], ["Sn", 0.6662, 0.496, 0.6115], ["O", 0.6978, 0.1198, 0.2169], ["O", 0.1747, 0.2166, 0.8191], ["Sn", 0.7059, 0.1723, 0.5794], ["O", 0.7091, 0.0429, 0.3221], ["Sn", 0.1689, 0.8009, 0.811], ["O", 0.3133, 0.0094, 0.765], ["O", 0.8853, 0.3604, 0.5948], ["Sn", 0.0927, 0.2289, 0.7525], ["O", 0.445, 0.0553, 0.6749], ["O", 0.1698, 0.4101, 0.7094], ["O", 0.6708, 0.0422, 0.7429], ["O", 0.0916, 0.7669, 0.3475], ["O", 0.3901, 0.9927, 0.1961], ["Sn", 0.2485, 0.7651, 0.6317], ["O", 0.2143, 0.1729, 0.4259], ["Sn", 0.1742, 0.0287, 0.4827], ["O", 0.9734, 0.2295, 0.3039], ["O", 0.2639, 0.9043, 0.5822], ["Sn", 0.8044, 0.2336, 0.2768], ["Sn", 0.9909, 0.677, 0.4135], ["O", 0.0741, 0.6517, 0.8629], ["O", 0.138, 0.5628, 0.6243], ["O", 0.4377, 0.5576, 0.7496], ["Sn", 0.5832, 0.7831, 0.427], ["Sn", 0.4306, 0.2131, 0.7078], ["Sn", 0.2274, 0.1283, 0.3489], ["O", 0.9568, 0.0188, 0.7458], ["O", 0.5582, 0.6063, 0.6222], ["O", 0.382, 0.9243, 0.3081], ["Sn", 0.0904, 0.3725, 0.3584], ["O", 0.6514, 0.7028, 0.4834], ["Sn", 0.8203, 0.2082, 0.4616], ["Sn", 0.0641, 0.9416, 0.7018], ["O", 0.1515, 0.6571, 0.5263], ["Sn", 0.9094, 0.0378, 0.5811], ["O", 0.0112, 0.8, 0.7632], ["Sn", 0.3594, 0.3786, 0.4576], ["O", 0.0179, 0.0056, 0.3484], ["O", 0.1994, 0.955, 0.8594], ["O", 0.7891, 0.6301, 0.6683], ["O", 0.9926, 0.349, 0.8971], ["O", 0.4739, 0.5737, 0.4039], ["O", 0.9504, 0.2149, 0.4051], ["O", 0.0527, 0.8822, 0.2167], ["O", 0.6524, 0.249, 0.3158], ["Sn", 0.8503, 0.7532, 0.513], ["O", 0.5573, 0.4477, 0.3291], ["O", 0.8163, 0.1151, 0.5287], ["Sn", 0.7922, 0.986, 0.6952], ["O", 0.4272, 0.3039, 0.7769], ["Sn", 0.4587, 0.9527, 0.7369], ["O", 0.2122, 0.4228, 0.4258], ["O", 0.9809, 0.4755, 0.3523], ["O", 0.5301, 0.4, 0.6747], ["Sn", 0.9377, 0.5037, 0.5354], ["O", 0.6541, 0.7991, 0.7141], ["O", 0.8761, 0.589, 0.4756], ["Sn", 0.0196, 0.4632, 0.8356], ["Sn", 0.6037, 0.6025, 0.7075], ["Sn", 0.9228, 0.6141, 0.7204], ["O", 0.6273, 0.4994, 0.8696], ["O", 0.5334, 0.0778, 0.5301], ["O", 0.6674, 0.2036, 0.4134], ["O", 0.2432, 0.0839, 0.2772], ["O", 0.5357, 0.3645, 0.4458], ["O", 0.4955, 0.2117, 0.8571], ["O", 0.2891, 0.943, 0.4682], ["Sn", 0.62, 0.3479, 0.3781], ["Sn", 0.6285, 0.3932, 0.8088], ["O", 0.7439, 0.3159, 0.509], ["O", 0.0003, 0.4039, 0.4844], ["Sn", 0.5403, 0.2777, 0.5193], ["O", 0.0916, 0.7823, 0.6727], ["O", 0.3318, 0.2183, 0.5143], ["H", 0.4846, 0.0225, 0.2091], ["H", 0.7228, 0.1825, 0.1877], ["H", 0.0569, 0.9698, 0.2268], ["H", 0.9691, 0.8053, 0.2364], ["H", 0.6868, 0.599, 0.8634], ["H", 0.5095, 0.2079, 0.8937], ["H", 0.253, 0.4368, 0.8276], ["H", 0.0832, 0.3748, 0.9116]]}, "definitions": "The barrier for holes is the channel's valence edge less the insulator's, and that for electrons is the insulator's conduction edge less the channel's. By our own rule, the glass's valence edge passes over one filled level for every 20 anions, which in oxides usually puts it 0.2 to 0.7 eV under the highest, and with nitrogen can put it further. Its conduction edge passes over up to as many empty levels that are spread over fewer than ten atoms.", "run_times": ["r²SCAN and HSE06 on the channel in our DFT code, 2 runs (3 to 12 atoms): 22 to 28 s each on 16 vCPUs (AMD EPYC, Intel Xeon).", "melt, quench and vibrations of the glass with PET-MAD, 6 runs (111 atoms): 838 to 2,584 s each on 4 vCPUs (AMD EPYC, Intel Xeon).", "r²SCAN relaxation of the glass in our DFT code, 6 runs (111 atoms): 96 to 337 s each on 16 vCPUs (AMD EPYC).", "levels of the glass in our DFT code, once with HSE06 and twice with dielectric-dependent PBE0, 6 runs (111 atoms): 281 to 1,157 s each on 16 vCPUs (AMD EPYC, Intel Xeon).", "melt and quench of the film with PET-MAD, 16 runs (132 atoms): 1,699 to 2,839 s each on 4 vCPUs (AMD EPYC).", "relaxation of the sheet on the film with PET-MAD and D3, 16 runs (168 atoms): 513 to 795 s each on 4 vCPUs (AMD EPYC).", "r²SCAN+rVV10 relaxation of the stack in our DFT code, 16 runs (168 atoms): 69 to 155 s each on 16 vCPUs (AMD EPYC, Intel Xeon)."]}